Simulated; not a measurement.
{"material": "amorphous SiO₂/largely crystalline HfO₂ with an oxide layer of 50% B and 50% P", "family": "dipole layers between amorphous silica and largely crystalline hafnia", "design": {"dopant": "P", "codopant": "B", "share": 50}, "added_cations_1e14_per_cm2": {"B": 3.63, "P": 3.63}, "method": "Learned potentials made this structure. NEP89 quenched the two films, and PET-MAD relaxed them, and then, with every mass set to 25 u, melted the middle of the stack at 5000 K, held it at 3200 K for 4.5 ps, cooled it to 1400 K in 9 ps and then to 100 K, and relaxed it. r²SCAN at 500 eV (PAW, Γ point, dipole correction) then relaxed it for up to 12 steps, towards 0.12 eV/Å. Atoms tagged 0 stayed where the potentials put them, and those tagged 2 moved as one body. The undoped stacks' and crystalline oxides' values were calculated beforehand in the DFT code, with the same PAW files. A threshold shift is the vacuum step of a blank, which is the same stack with a layer of HfO₂, less this stack's. In trials with P alone, no chain of bonds joined the silica to the hafnia in 3 of 16 cells. The shift of such a cell is that of two separate faces with the oxide between them, and not of a bonded gate stack.", "check_against_measurements": "This method missed its check: for six elements, differences between mean shifts were 0.32 V off, where 0.25 was allowed and predicting no change gives 0.44. That supports a large change's direction, and not its size. The other quantities are unchecked. No measured shift was compared for B. No measured shift was compared for P.", "limits": "There is no silicon channel, gate metal or fixed charge, and the layer was put at the interface by hand. The potentials have no explicit long-range electrostatics. PET-MAD's energies favour large dipoles more than r²SCAN's do, so it probably exaggerates differences between layers. The slab's free faces can set its gap. The melt's height is fixed by an assumed volume for each oxide, which the added thickness mostly repeats.", "note": "This is one small glass. Its step scatters from glass to glass by 0.6 to 1.2 V, depending on the layer, so only the mean of many is a prediction. A state's shares are as the DFT code divides it among the atoms, and another division would give other shares.", "zero_of_the_shifts": "The blank only adds HfO₂ to HfO₂, which should shift nothing, yet its vacuum step lies 0.26 ± 0.05 V from that of the stack with no layer, for an unknown cause. So the zero of these shifts is unsure by about that much, and those from the blank were mostly more negative than the measured ones.", "threshold_shift_of_all_cells_V": {"mean": -0.343, "standard_error": 0.113, "cells": 126, "mean_from_the_stack_with_no_layer": -0.078}, "r2SCAN": {"vacuum_step_hafnia_less_silica_eV": -0.95, "slab_gap_eV": 4.294, "highest_filled_state_shares": {"Si": 0.0, "O": 0.95, "Hf": 0.04, "B": 0.0, "P": 0.0}, "lowest_empty_state_shares": {"Si": 0.0, "O": 0.39, "Hf": 0.61, "B": 0.0, "P": 0.0}, "threshold_shift_V": -0.967, "largest_force_left_eV_per_angstrom": 0.115, "dopants": {"B": {"effective_coordination_number": 2.96, "oxygen_bond_angstrom": 1.369, "share_of_its_oxygens_on_Si": 0.18, "share_of_its_oxygens_on_Hf": 0.64}, "P": {"effective_coordination_number": 3.92, "oxygen_bond_angstrom": 1.53, "share_of_its_oxygens_on_Si": 0.06, "share_of_its_oxygens_on_Hf": 0.88}}, "Si_O_Si_bridges": 46, "oxygens_on_one_Si": 4, "O_O_bonds": 0}, "structure_from_the_learned_potentials": {"cell_angstrom": [10.5, 10.5, 29.0], "elements": "Si Si O O Si O Si O O O O O Si O O O Si O O O O Si O O Si O O O O O Si O O O O O O Si O O Si O O O Si O O O O O O Si O Si O O O Si O Si Si O Si Si Si Si Si O Si O Si O O O O Hf O Hf O O Hf O O Hf Hf Hf O Hf Hf O Hf O O O O O O O O Hf Hf O O O Hf Hf O Hf O O O O O Hf O O Hf Hf O O O Hf O O O O O Hf O O O Hf Hf O O O O Hf Hf Hf O O O O O B P O O B O O P O P O O O O O B O B P O O O O", "tags": "111011001010100101001111001110011000111011100111001000000111101000000110222122221111121121111222212122212212221121122211112111211122212211212121111111111111111111111111", "positions_angstrom": [[10.268, 7.26, 12.67], [10.11, 4.559, 11.186], [9.345, 7.78, 9.78], [8.092, 8.083, 7.546], [0.211, 2.851, 8.864], [8.773, 7.785, 12.273], [3.524, 4.917, 7.572], [3.116, 3.634, 6.627], [2.031, 9.53, 10.483], [4.098, 6.416, 5.08], [4.346, 3.272, 11.225], [0.769, 2.7, 5.651], [1.576, 9.789, 12.061], [2.774, 8.664, 6.05], [2.64, 6.227, 7.213], [7.701, 1.436, 9.445], [5.498, 5.743, 5.712], [0.287, 4.253, 9.716], [1.29, 6.825, 5.124], [4.812, 10.078, 5.644], [4.4, 8.602, 10.39], [4.596, 4.616, 10.335], [0.189, 5.898, 11.864], [3.764, 0.701, 10.574], [6.309, 0.128, 5.838], [5.06, 5.32, 7.219], [5.928, 7.885, 12.563], [4.503, 6.002, 11.137], [3.5, 4.614, 9.15], [6.863, 2.955, 7.281], [2.055, 2.389, 6.607], [5.216, 2.072, 9.071], [0.719, 8.474, 12.299], [10.346, 6.828, 7.465], [1.585, 2.335, 8.165], [8.13, 5.674, 8.559], [0.764, 0.681, 12.161], [7.534, 0.699, 10.888], [6.124, 1.25, 11.479], [6.619, 6.899, 5.656], [10.196, 1.692, 11.545], [10.343, 1.702, 9.926], [7.017, 6.952, 10.482], [3.594, 10.123, 8.079], [2.75, 7.057, 5.819], [8.497, 4.751, 10.999], [6.139, 4.527, 9.848], [7.527, 9.584, 10.709], [6.418, 1.572, 5.079], [9.166, 7.465, 5.224], [8.713, 1.135, 11.882], [3.431, 10.082, 6.473], [10.021, 4.987, 5.714], [7.791, 7.989, 5.939], [2.642, 0.963, 6.109], [6.151, 4.342, 5.105], [6.517, 0.387, 7.423], [4.587, 7.538, 11.608], [10.289, 7.032, 14.238], [3.451, 9.84, 9.753], [4.869, 1.845, 10.643], [9.66, 3.036, 7.634], [7.436, 5.442, 9.997], [9.029, 7.041, 8.385], [10.364, 6.546, 5.854], [6.956, 3.012, 5.648], [6.589, 1.735, 8.309], [8.534, 3.008, 5.252], [9.867, 3.431, 6.059], [10.368, 3.219, 12.073], [8.134, 8.1, 10.844], [7.341, 9.453, 5.386], [5.94, 7.384, 23.915], [8.333, 9.133, 21.908], [3.133, 0.383, 23.862], [2.752, 4.797, 16.048], [5.612, 2.134, 22.104], [9.75, 0.38, 22.393], [5.94, 0.384, 23.915], [3.083, 9.135, 21.906], [6.352, 8.928, 19.892], [1.268, 9.799, 19.702], [6.91, 3.429, 19.624], [5.233, 2.184, 19.76], [8.62, 3.627, 16.568], [7.084, 9.133, 23.492], [9.982, 2.396, 15.495], [8.319, 2.024, 19.825], [4.498, 7.384, 22.388], [8.86, 4.82, 15.105], [0.396, 8.128, 18.813], [1.656, 8.83, 15.212], [8.749, 5.344, 17.714], [5.612, 5.633, 22.103], [3.082, 2.135, 21.906], [0.691, 0.38, 23.918], [3.082, 5.637, 21.906], [0.773, 4.181, 16.796], [8.381, 3.885, 23.867], [8.284, 5.627, 19.709], [1.836, 5.631, 23.493], [5.94, 3.885, 23.917], [0.361, 9.132, 22.105], [3.441, 7.477, 12.786], [7.085, 5.633, 23.493], [1.836, 2.132, 23.493], [2.043, 7.38, 19.683], [7.085, 2.133, 23.494], [0.69, 3.882, 23.921], [3.131, 3.884, 23.861], [1.61, 4.642, 19.539], [4.502, 7.672, 20.221], [8.332, 2.135, 21.909], [9.146, 6.627, 15.724], [3.768, 9.843, 15.414], [3.132, 7.384, 23.864], [9.748, 7.381, 22.393], [4.499, 3.885, 22.389], [5.159, 9.289, 18.201], [9.575, 3.811, 20.233], [4.346, 3.938, 20.257], [3.22, 5.649, 19.678], [0.36, 5.632, 22.106], [0.547, 7.388, 16.843], [6.675, 3.354, 16.638], [9.717, 7.041, 20.012], [0.36, 2.132, 22.108], [5.496, 10.056, 16.299], [1.451, 1.628, 19.687], [6.944, 7.026, 19.789], [0.692, 7.382, 23.918], [1.837, 9.13, 23.492], [9.748, 3.881, 22.394], [4.395, 3.682, 15.786], [8.382, 7.384, 23.868], [8.382, 0.382, 23.866], [6.766, 0.755, 19.889], [3.259, 9.112, 19.455], [4.5, 0.385, 22.39], [0.635, 3.166, 18.814], [5.611, 9.134, 22.102], [9.866, 0.591, 20.242], [8.332, 5.636, 21.908], [4.78, 2.174, 17.797], [9.296, 2.433, 18.109], [2.684, 9.579, 14.644], [5.327, 2.68, 16.433], [2.263, 8.804, 17.569], [8.198, 8.129, 16.729], [1.544, 8.364, 16.489], [7.539, 0.012, 16.882], [7.397, 6.866, 14.452], [0.879, 2.738, 15.966], [9.969, 9.708, 17.565], [6.201, 7.676, 14.098], [5.518, 1.437, 15.579], [1.397, 1.907, 17.128], [8.083, 9.199, 18.948], [6.258, 9.044, 14.754], [2.628, 9.951, 13.315], [0.698, 0.535, 19.849], [3.437, 5.566, 17.692], [3.647, 6.849, 13.977], [8.468, 9.45, 17.477], [2.73, 6.127, 14.627], [1.914, 3.134, 14.936], [4.914, 6.913, 14.601], [4.293, 0.276, 20.237]]}, "structure_after_r2SCAN": {"cell_angstrom": [10.5, 10.5, 29.0], "elements": "Si Si O O Si O Si O O O O O Si O O O Si O O O O Si O O Si O O O O O Si O O O O O O Si O O Si O O O Si O O O O O O Si O Si O O O Si O Si Si O Si Si Si Si Si O Si O Si O O O O Hf O Hf O O Hf O O Hf Hf Hf O Hf Hf O Hf O O O O O O O O Hf Hf O O O Hf Hf O Hf O O O O O Hf O O Hf Hf O O O Hf O O O O O Hf O O O Hf Hf O O O O Hf Hf Hf O O O O O B P O O B O O P O P O O O O O B O B P O O O O", "tags": "111011001010100101001111001110011000111011100111001000000111101000000110222122221111121121111222212122212212221121122211112111211122212211212121111111111111111111111111", "positions_angstrom": [[10.073, 7.236, 12.661], [10.025, 4.544, 11.179], [9.289, 7.78, 9.789], [8.092, 8.083, 7.546], [0.205, 2.852, 8.864], [8.574, 7.731, 12.25], [3.524, 4.917, 7.572], [3.116, 3.634, 6.627], [1.914, 9.515, 10.417], [4.098, 6.416, 5.08], [4.284, 3.217, 11.192], [0.769, 2.7, 5.651], [1.401, 9.736, 11.978], [2.774, 8.664, 6.05], [2.64, 6.227, 7.213], [7.68, 1.448, 9.456], [5.498, 5.743, 5.712], [0.252, 4.247, 9.728], [1.29, 6.825, 5.124], [4.812, 10.078, 5.644], [4.254, 8.513, 10.225], [4.56, 4.561, 10.318], [0.066, 5.887, 11.873], [3.708, 0.637, 10.568], [6.309, 0.128, 5.838], [5.06, 5.32, 7.219], [5.659, 7.998, 12.454], [4.474, 5.936, 11.132], [3.462, 4.593, 9.137], [6.863, 2.955, 7.281], [2.055, 2.389, 6.607], [5.189, 2.02, 9.054], [0.479, 8.468, 12.214], [10.346, 6.828, 7.465], [1.585, 2.335, 8.165], [8.13, 5.674, 8.559], [0.676, 0.667, 12.113], [7.467, 0.677, 10.875], [6.059, 1.215, 11.465], [6.619, 6.899, 5.656], [10.114, 1.686, 11.519], [10.301, 1.697, 9.905], [6.918, 6.936, 10.415], [3.594, 10.123, 8.079], [2.75, 7.057, 5.819], [8.416, 4.723, 10.971], [6.093, 4.484, 9.805], [7.442, 9.571, 10.654], [6.418, 1.572, 5.079], [9.166, 7.465, 5.224], [8.646, 1.103, 11.867], [3.431, 10.082, 6.473], [10.021, 4.987, 5.714], [7.791, 7.989, 5.939], [2.642, 0.963, 6.109], [6.151, 4.342, 5.105], [6.517, 0.387, 7.423], [4.4, 7.5, 11.478], [10.018, 6.996, 14.226], [3.352, 9.813, 9.711], [4.805, 1.79, 10.618], [9.66, 3.036, 7.634], [7.374, 5.426, 9.96], [9.029, 7.041, 8.385], [10.364, 6.546, 5.854], [6.956, 3.012, 5.648], [6.589, 1.735, 8.309], [8.534, 3.008, 5.252], [9.867, 3.431, 6.059], [10.267, 3.204, 12.062], [8.023, 8.08, 10.798], [7.341, 9.453, 5.386], [5.278, 7.5, 23.716], [7.67, 9.249, 21.709], [2.47, 0.499, 23.663], [2.204, 4.929, 15.831], [4.949, 2.25, 21.905], [9.087, 0.496, 22.194], [5.277, 0.5, 23.716], [2.42, 9.25, 21.706], [5.786, 9.02, 19.726], [0.675, 9.953, 19.577], [6.3, 3.568, 19.42], [4.618, 2.311, 19.567], [8.095, 3.693, 16.305], [6.421, 9.249, 23.293], [9.49, 2.461, 15.29], [7.703, 2.15, 19.614], [3.836, 7.5, 22.189], [8.369, 4.919, 14.888], [-0.217, 8.28, 18.714], [1.151, 8.935, 15.1], [8.202, 5.42, 17.499], [4.949, 5.749, 21.904], [2.42, 2.25, 21.707], [0.028, 0.496, 23.719], [2.42, 5.753, 21.707], [0.192, 4.314, 16.57], [7.718, 4.0, 23.668], [7.67, 5.71, 19.494], [1.173, 5.746, 23.294], [5.277, 4.0, 23.718], [-0.302, 9.248, 21.906], [3.155, 7.45, 12.536], [6.422, 5.749, 23.294], [1.173, 2.247, 23.294], [1.431, 7.516, 19.514], [6.422, 2.248, 23.294], [0.028, 3.997, 23.722], [2.468, 3.999, 23.662], [0.99, 4.8, 19.357], [3.894, 7.789, 20.032], [7.67, 2.25, 21.71], [8.705, 6.69, 15.617], [3.311, 9.774, 15.419], [2.47, 7.5, 23.665], [9.085, 7.497, 22.194], [3.836, 4.0, 22.19], [4.643, 9.42, 18.059], [8.962, 3.931, 20.036], [3.712, 4.058, 20.046], [2.609, 5.783, 19.492], [-0.302, 5.747, 21.907], [0.031, 7.526, 16.766], [6.155, 3.388, 16.343], [9.084, 7.143, 19.834], [-0.303, 2.248, 21.909], [5.019, 10.185, 16.19], [0.79, 1.791, 19.511], [6.349, 7.122, 19.561], [0.029, 7.497, 23.719], [1.174, 9.246, 23.293], [9.085, 3.997, 22.195], [3.857, 3.827, 15.615], [7.719, 7.5, 23.669], [7.719, 0.498, 23.667], [6.156, 0.888, 19.696], [2.66, 9.26, 19.295], [3.837, 0.501, 22.191], [0.032, 3.327, 18.614], [4.948, 9.25, 21.903], [9.231, 0.705, 20.052], [7.67, 5.751, 21.709], [4.271, 2.271, 17.579], [8.713, 2.568, 17.914], [2.276, 9.556, 14.587], [4.772, 2.774, 16.197], [1.699, 9.007, 17.456], [7.75, 8.255, 16.565], [1.003, 8.512, 16.394], [7.051, 0.148, 16.694], [7.028, 6.994, 14.353], [0.366, 2.855, 15.78], [9.446, 9.883, 17.436], [5.829, 7.793, 13.999], [4.877, 1.521, 15.342], [0.895, 2.068, 16.966], [7.515, 9.331, 18.764], [5.822, 9.151, 14.666], [2.419, 9.851, 13.253], [0.073, 0.676, 19.674], [2.814, 5.669, 17.503], [3.309, 6.907, 13.776], [7.961, 9.582, 17.312], [2.34, 6.255, 14.422], [1.404, 3.235, 14.75], [4.546, 7.0, 14.443], [3.66, 0.434, 20.039]]}, "run_times": ["melt and quench of 2 cells with the learned potential PET-MAD, 64 runs (168 atoms): 2,124 to 6,098 s each on 4 vCPUs (AMD EPYC, Intel Xeon).", "r²SCAN relaxation, 128 runs (168 atoms): 118 to 1,279 s each on 16 vCPUs (AMD EPYC, Intel Xeon).", "HSE06 single point, 4 runs (168 atoms): 417 to 1,063 s each on 16 vCPUs (AMD EPYC, Intel Xeon)."]}